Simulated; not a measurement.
{"formula": "SiO2", "space_group": "I4/mcm", "property": "effective masses", "method": {"name": "r²SCAN without spin–orbit coupling or phonons, as the bare bands' conductivity masses, averaged over each edge's carriers at 300 K", "program": "The DFT code and BoltzTraP2 26.3.1", "known_error": "In our tests against HSE06 with spin–orbit coupling, r²SCAN's mean masses were 8% off for the electrons of 12 semiconductors and 13% off for the holes of nine, which were mostly too light."}, "notes": ["A carrier's mass is the harmonic mean over directions.", "The distance to the next band is the least at one k-point, among the states within 0.1 eV of the edge.", "Coordinates of k are in the reciprocal axes of the conventional cell.", "The remaining notes are on the crystal's structure and ground state.", "The gap in r²SCAN is typically 20 to 30% too narrow, by our tests."], "caution": "The crystal's structure or ground state is in some doubt; see the notes after the results.", "values": {"electron_mass_mₑ": 0.63, "electron_masses_by_direction_mₑ": {"in the ab plane": 0.64, "along c": 0.61}, "electron_density_of_states_mass_mₑ": 0.62, "effective_density_of_conduction_states_at_300_K_per_cm3": 1.2e+19, "conduction_bottom_at": "Γ", "distance_to_the_next_conduction_band_eV": 2.5, "hole_mass_mₑ": 2.7, "hole_masses_by_direction_mₑ": {"in the ab plane": 7.3, "along c": 1.2}, "hole_density_of_states_mass_mₑ": 4.9, "effective_density_of_valence_states_at_300_K_per_cm3": 2.7e+20, "valence_top_at": "zone-boundary point k = (1, 0, 0)", "distance_to_the_next_valence_band_eV": 0.0}, "measured": ["Measured on SiO2 (amorphous): electron mass 0.5 m_e (film, tunnelling effective mass, thermally grown thin oxide, Fowler-Nordheim tunnelling)."], "structure": {"cell": {"a": 10.121, "c": 8.546}, "sites": [["Si", "16l", 0.1448, 0.6448, 0.1875], ["O", "8e", 0.25, 0.25, 0.25], ["O", "8h", 0.1442, 0.6442, 0], ["O", "16j", 0.3149, 0, 0.25]], "relaxed_in": "r²SCAN", "starting_structure": "a calculated one from the Open Quantum Materials Database"}, "ground_state": {"method": "r²SCAN", "program": "dft", "energy_above_hull_meV_per_atom": 23, "magnetic_order": "none"}, "notes_on_the_results": {"notes": ["The remaining notes are on the crystal's structure and ground state.", "The crystal lies 23 meV per atom above another structure of this formula, a measured one (COD 9005017) in space group P3_221."]}, "run_times": {"this_property": ["r²SCAN single point with band energies, 5 runs (24 atoms, 3×3×3 k-mesh): from 7 s (bands at 18 k-points) to 39 s (bands at 320 k-points) on 16 vCPUs (Intel Xeon), summing to 1.8 min.", "BoltzTraP2, band interpolation and Boltzmann transport (24 atoms, 6 bands, 233 irreducible k-points): 4 s on 4 vCPUs (AMD EPYC).", "Together these used 29 vCPU-minutes."]}}